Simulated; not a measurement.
{"material": "amorphous SiO₂/largely crystalline HfO₂ with an oxide layer of 50% Ba and 50% Po", "family": "dipole layers between amorphous silica and largely crystalline hafnia", "design": {"dopant": "Ba", "codopant": "Po", "share": 50}, "added_cations_1e14_per_cm2": {"Ba": 3.63, "Po": 3.63}, "method": "Learned potentials made this structure. NEP89 quenched the two films, and PET-MAD relaxed them, and then, with every mass set to 25 u, melted the middle of the stack at 5000 K, held it at 3200 K for 4.5 ps, cooled it to 1400 K in 9 ps and then to 100 K, and relaxed it. r²SCAN at 500 eV (PAW, Γ point, dipole correction) then relaxed it for up to 12 steps, towards 0.12 eV/Å. Atoms tagged 0 stayed where the potentials put them, and those tagged 2 moved as one body. The undoped stacks' and crystalline oxides' values were calculated beforehand in the DFT code, with the same PAW files. A threshold shift is the vacuum step of a blank, which is the same stack with a layer of HfO₂, less this stack's.", "check_against_measurements": "This method missed its check: for six elements, differences between mean shifts were 0.32 V off, where 0.25 was allowed and predicting no change gives 0.44. That supports a large change's direction, and not its size. The other quantities are unchecked. No measured shift was compared for Ba. No measured shift was compared for Po.", "limits": "There is no silicon channel, gate metal or fixed charge, and the layer was put at the interface by hand. The potentials have no explicit long-range electrostatics. PET-MAD's energies favour large dipoles more than r²SCAN's do, so it probably exaggerates differences between layers. The slab's free faces can set its gap. The melt's height is fixed by an assumed volume for each oxide, which the added thickness mostly repeats.", "note": "This is one small glass. Its step scatters from glass to glass by 0.6 to 1.2 V, depending on the layer, so only the mean of many is a prediction. A state's shares are as the DFT code divides it among the atoms, and another division would give other shares.", "zero_of_the_shifts": "The blank only adds HfO₂ to HfO₂, which should shift nothing, yet its vacuum step lies 0.26 ± 0.05 V from that of the stack with no layer, for an unknown cause. So the zero of these shifts is unsure by about that much, and those from the blank were mostly more negative than the measured ones.", "threshold_shift_of_all_cells_V": {"mean": -1.152, "standard_error": 0.073, "cells": 127, "mean_from_the_stack_with_no_layer": -0.888}, "r2SCAN": {"vacuum_step_hafnia_less_silica_eV": 0.599, "slab_gap_eV": 2.531, "highest_filled_state_shares": {"O": 0.95, "Si": 0.0, "Hf": 0.05, "Po": 0.0, "Ba": 0.0}, "lowest_empty_state_shares": {"O": 0.46, "Si": 0.01, "Hf": 0.03, "Po": 0.49, "Ba": 0.01}, "threshold_shift_V": -2.184, "largest_force_left_eV_per_angstrom": 0.313, "dopants": {"Ba": {"effective_coordination_number": 6.59, "oxygen_bond_angstrom": 2.787, "share_of_its_oxygens_on_Si": 0.38, "share_of_its_oxygens_on_Hf": 0.52}, "Po": {"effective_coordination_number": 3.62, "oxygen_bond_angstrom": 2.071, "share_of_its_oxygens_on_Si": 0.15, "share_of_its_oxygens_on_Hf": 0.69}}, "Si_O_Si_bridges": 44, "oxygens_on_one_Si": 8, "O_O_bonds": 0}, "structure_from_the_learned_potentials": {"cell_angstrom": [10.5, 10.5, 30.0], "elements": "O O Si O O O O Si O O O Si O O O Si O Si Si O O O O O O O Si O Si Si O O O Si O O Si O Si O Si O O O O Si O O Si O Si O O O O Si O O Si O O Si Si O O Si Si O Si Si O O O Hf O Hf O Hf Hf Hf Hf Hf O O O O O Hf O O O O O O O Hf O Hf O Hf O Hf O O Hf O Hf O Hf O O O Hf O O O O Hf O O O O O Hf O Hf Hf O O O Hf O Hf O O O O Hf O Hf O O O O O O O Po O Po O O Po O O Ba O O Ba O Ba Ba O Po", "tags": "01110110011110011111010011011001010100000110011000001100011110110000110111122212122222121112121122212221112212111122212212121121121111112222212111111111111111111111", "positions_angstrom": [[8.967, 6.445, 8.362], [9.877, 10.391, 13.489], [1.149, 3.24, 12.008], [4.989, 6.88, 9.837], [9.405, 0.626, 8.249], [8.082, 9.781, 15.3], [8.955, 4.78, 10.334], [9.169, 3.607, 6.494], [5.308, 5.463, 5.535], [5.506, 2.125, 13.752], [5.949, 7.179, 12.248], [7.575, 7.226, 12.066], [3.433, 8.005, 11.707], [7.286, 8.563, 8.126], [1.901, 3.538, 7.776], [0.224, 0.287, 12.157], [7.356, 0.233, 9.706], [2.03, 4.304, 9.18], [8.952, 10.473, 9.618], [2.733, 9.714, 9.932], [4.008, 9.13, 7.615], [3.605, 4.741, 9.375], [6.119, 5.39, 7.967], [0.86, 5.498, 9.036], [10.107, 3.841, 12.357], [7.546, 3.258, 12.262], [3.455, 10.267, 8.611], [8.269, 5.82, 12.565], [2.772, 9.526, 11.54], [6.698, 5.622, 6.416], [3.082, 10.198, 5.453], [9.678, 0.528, 10.936], [2.336, 0.606, 7.787], [8.324, 9.921, 13.723], [7.866, 4.524, 6.068], [1.109, 1.622, 12.22], [9.377, 0.523, 6.622], [7.292, 7.122, 6.06], [1.704, 3.716, 6.173], [3.676, 7.601, 5.32], [1.979, 0.696, 6.192], [1.185, 9.463, 11.955], [5.461, 9.345, 10.731], [3.804, 6.419, 7.5], [4.608, 0.813, 9.133], [2.41, 7.476, 15.82], [5.815, 1.559, 11.234], [8.884, 2.026, 6.169], [8.414, 7.812, 9.037], [9.402, 3.874, 8.079], [4.685, 5.792, 8.691], [0.396, 0.261, 6.044], [1.485, 3.406, 10.401], [3.253, 6.86, 14.53], [2.661, 4.949, 5.61], [9.754, 5.168, 8.984], [0.123, 4.007, 5.811], [0.454, 2.34, 14.712], [6.604, 1.936, 12.589], [3.806, 7.931, 16.693], [7.78, 7.388, 10.481], [7.172, 8.71, 6.492], [8.664, 4.369, 11.854], [2.113, 4.173, 12.837], [8.358, 9.813, 6.123], [4.127, 9.036, 5.999], [3.829, 6.07, 5.917], [2.122, 2.226, 5.616], [4.956, 7.846, 11.12], [5.808, 0.352, 10.175], [5.762, 9.239, 5.826], [9.482, 8.93, 9.457], [2.225, 4.733, 18.901], [7.042, 10.319, 17.053], [4.033, 9.911, 21.004], [3.928, 9.501, 23.146], [0.426, 5.62, 24.626], [2.175, 1.665, 24.249], [3.767, 1.0, 17.402], [7.423, 4.257, 23.156], [5.612, 4.184, 20.28], [2.176, 6.917, 24.254], [9.166, 5.667, 22.674], [7.428, 8.065, 24.68], [9.164, 0.417, 22.662], [0.426, 8.063, 24.676], [6.559, 8.086, 17.163], [0.426, 4.254, 23.151], [7.327, 9.584, 20.988], [9.898, 2.984, 17.06], [7.627, 1.513, 20.08], [5.679, 8.387, 22.865], [4.375, 2.913, 17.337], [2.175, 5.666, 22.67], [1.973, 2.187, 17.537], [2.201, 0.02, 20.39], [7.423, 2.812, 24.678], [7.425, 9.503, 23.146], [9.172, 3.141, 22.862], [9.279, 5.563, 20.573], [9.175, 8.387, 22.862], [0.425, 9.502, 23.147], [7.42, 0.37, 24.62], [10.486, 5.204, 15.046], [4.438, 0.426, 14.263], [0.267, 6.817, 20.239], [9.171, 1.666, 24.248], [5.674, 3.14, 22.864], [1.04, 3.003, 19.035], [5.677, 5.669, 22.672], [5.368, 0.453, 16.1], [7.815, 4.992, 16.227], [8.44, 2.725, 18.592], [8.514, 9.771, 18.433], [3.927, 0.367, 24.619], [2.177, 3.138, 22.859], [0.426, 2.81, 24.671], [9.044, 10.499, 20.249], [5.673, 0.418, 22.66], [3.926, 8.062, 24.676], [7.462, 4.425, 21.027], [2.176, 8.387, 22.862], [8.096, 6.874, 19.457], [5.677, 6.916, 24.258], [5.014, 2.322, 20.227], [3.494, 6.043, 18.088], [5.674, 1.663, 24.249], [2.967, 0.821, 15.486], [3.837, 4.686, 21.061], [0.418, 0.37, 24.618], [5.761, 0.571, 20.513], [0.508, 4.36, 21.061], [1.986, 5.859, 20.643], [0.372, 9.783, 20.928], [7.614, 1.736, 17.011], [2.552, 10.277, 18.456], [7.422, 5.62, 24.636], [9.174, 6.918, 24.258], [3.922, 2.81, 24.678], [3.926, 4.254, 23.153], [2.173, 0.415, 22.666], [2.064, 1.932, 20.279], [3.926, 5.62, 24.628], [5.375, 5.976, 19.09], [3.002, 7.201, 19.546], [5.563, 10.479, 18.577], [8.179, 8.456, 12.942], [6.119, 3.705, 16.463], [9.565, 4.368, 19.016], [5.296, 7.319, 15.297], [1.181, 8.369, 15.405], [6.657, 3.801, 18.451], [6.356, 7.804, 19.248], [7.447, 0.59, 13.006], [4.788, 5.388, 16.441], [0.426, 0.34, 16.365], [10.042, 1.545, 19.261], [5.105, 9.055, 14.257], [9.663, 6.616, 17.158], [1.926, 6.256, 16.778], [2.457, 3.742, 15.381], [1.04, 6.588, 13.036], [3.522, 0.073, 12.465], [9.401, 3.512, 15.149]]}, "structure_after_r2SCAN": {"cell_angstrom": [10.5, 10.5, 30.0], "elements": "O O Si O O O O Si O O O Si O O O Si O Si Si O O O O O O O Si O Si Si O O O Si O O Si O Si O Si O O O O Si O O Si O Si O O O O Si O O Si O O Si Si O O Si Si O Si Si O O O Hf O Hf O Hf Hf Hf Hf Hf O O O O O Hf O O O O O O O Hf O Hf O Hf O Hf O O Hf O Hf O Hf O O O Hf O O O O Hf O O O O O Hf O Hf Hf O O O Hf O Hf O O O O Hf O Hf O O O O O O O Po O Po O O Po O O Ba O O Ba O Ba Ba O Po", "tags": "01110110011110011111010011011001010100000110011000001100011110110000110111122212122222121112121122212221112212111122212212121121121111112222212111111111111111111111", "positions_angstrom": [[8.967, 6.445, 8.362], [9.9, 10.425, 13.482], [1.208, 3.266, 12.024], [4.986, 6.877, 9.844], [9.405, 0.626, 8.249], [8.149, 9.787, 15.318], [8.977, 4.781, 10.338], [9.169, 3.607, 6.494], [5.308, 5.463, 5.535], [5.563, 2.189, 13.744], [5.981, 7.201, 12.253], [7.607, 7.242, 12.079], [3.475, 8.04, 11.731], [7.286, 8.563, 8.126], [1.901, 3.538, 7.776], [0.259, 0.312, 12.168], [7.378, 0.225, 9.709], [2.032, 4.308, 9.182], [8.974, 10.467, 9.624], [2.774, 9.746, 9.969], [4.008, 9.13, 7.615], [3.607, 4.739, 9.362], [6.119, 5.39, 7.967], [0.86, 5.498, 9.036], [10.168, 3.868, 12.362], [7.622, 3.245, 12.248], [3.455, 10.267, 8.611], [8.289, 5.826, 12.559], [2.844, 9.581, 11.592], [6.698, 5.622, 6.416], [3.082, 10.198, 5.453], [9.727, 0.521, 10.924], [2.336, 0.606, 7.787], [8.362, 9.933, 13.746], [7.866, 4.524, 6.068], [1.132, 1.652, 12.234], [9.377, 0.523, 6.622], [7.292, 7.122, 6.06], [1.704, 3.716, 6.173], [3.676, 7.601, 5.32], [1.979, 0.696, 6.192], [1.253, 9.512, 11.994], [5.484, 9.352, 10.716], [3.804, 6.419, 7.5], [4.608, 0.813, 9.133], [2.66, 7.484, 15.875], [5.861, 1.575, 11.224], [8.884, 2.026, 6.169], [8.414, 7.812, 9.037], [9.402, 3.874, 8.079], [4.685, 5.792, 8.691], [0.396, 0.261, 6.044], [1.51, 3.415, 10.407], [3.506, 6.863, 14.592], [2.661, 4.949, 5.61], [9.754, 5.168, 8.984], [0.123, 4.007, 5.811], [0.556, 2.337, 14.836], [6.65, 1.952, 12.584], [4.038, 7.968, 16.765], [7.805, 7.401, 10.488], [7.172, 8.71, 6.492], [8.719, 4.386, 11.868], [2.198, 4.168, 12.849], [8.358, 9.813, 6.123], [4.127, 9.036, 5.999], [3.829, 6.07, 5.917], [2.122, 2.226, 5.616], [4.987, 7.855, 11.127], [5.826, 0.362, 10.172], [5.762, 9.239, 5.826], [9.498, 8.923, 9.434], [2.531, 4.86, 19.056], [7.273, 10.413, 17.134], [4.388, 10.083, 21.139], [4.281, 9.694, 23.307], [0.78, 5.812, 24.786], [2.528, 1.857, 24.41], [4.042, 1.148, 17.523], [7.777, 4.45, 23.317], [5.952, 4.363, 20.404], [2.53, 7.109, 24.415], [9.519, 5.86, 22.835], [7.781, 8.258, 24.841], [9.517, 0.609, 22.823], [0.779, 8.255, 24.837], [6.758, 8.208, 17.233], [0.779, 4.446, 23.312], [7.663, 9.741, 21.129], [10.02, 3.621, 17.049], [8.01, 1.65, 20.208], [6.032, 8.579, 23.026], [4.636, 3.05, 17.508], [2.528, 5.859, 22.831], [2.167, 2.337, 17.63], [2.539, 0.154, 20.557], [7.777, 3.005, 24.839], [7.779, 9.696, 23.307], [9.526, 3.333, 23.023], [9.639, 5.652, 20.745], [9.528, 8.579, 23.023], [0.778, 9.695, 23.308], [7.774, 0.563, 24.781], [10.646, 5.288, 14.903], [4.591, 0.466, 14.369], [0.592, 6.93, 20.379], [9.525, 1.859, 24.409], [6.027, 3.333, 23.025], [1.368, 3.127, 19.225], [6.03, 5.862, 22.833], [5.618, 0.615, 16.164], [7.751, 5.328, 16.046], [8.757, 2.783, 18.665], [8.672, 9.764, 18.596], [4.28, 0.56, 24.78], [2.531, 3.33, 23.02], [0.779, 3.003, 24.832], [9.365, 10.606, 20.356], [6.026, 0.61, 22.821], [4.28, 8.254, 24.837], [7.774, 4.624, 21.177], [2.529, 8.58, 23.023], [8.447, 6.876, 19.479], [6.031, 7.109, 24.419], [5.412, 2.49, 20.388], [3.771, 6.162, 18.198], [6.027, 1.856, 24.41], [3.17, 0.901, 15.621], [4.199, 4.873, 21.194], [0.771, 0.562, 24.78], [6.098, 0.715, 20.667], [0.887, 4.516, 21.232], [2.335, 6.015, 20.805], [0.698, 9.951, 21.058], [8.141, 1.708, 17.06], [2.865, 10.439, 18.612], [7.776, 5.813, 24.797], [9.528, 7.11, 24.419], [4.276, 3.002, 24.839], [4.279, 4.446, 23.314], [2.526, 0.607, 22.827], [2.402, 2.068, 20.437], [4.279, 5.812, 24.789], [5.706, 6.114, 19.136], [3.318, 7.333, 19.645], [5.852, 10.7, 18.674], [8.209, 8.476, 12.947], [6.357, 3.885, 16.562], [9.931, 4.317, 19.286], [5.537, 7.378, 15.415], [1.45, 8.411, 15.474], [7.026, 3.917, 18.497], [6.778, 7.902, 19.306], [7.45, 0.588, 13.031], [4.978, 5.437, 16.502], [0.672, 0.396, 16.561], [10.375, 1.573, 19.175], [5.281, 9.114, 14.378], [9.928, 6.427, 17.222], [2.182, 6.27, 16.85], [2.623, 3.804, 15.455], [1.263, 6.656, 13.095], [3.619, 0.078, 12.554], [9.569, 3.603, 15.111]]}, "run_times": ["melt and quench of 2 cells with the learned potential PET-MAD, 64 runs (164 atoms): 2,503 to 6,316 s each on 4 vCPUs (AMD EPYC, Intel Xeon).", "r²SCAN relaxation, 127 runs (164 atoms): 469 to 2,619 s each on 16 vCPUs (AMD EPYC, Intel Xeon).", "HSE06 single point, 4 runs (164 atoms): 750 to 1,124 s each on 16 vCPUs (AMD EPYC, Intel Xeon)."]}